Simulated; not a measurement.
{"formula": "Ti4C3O", "space_group": "Cmmm", "property": "pair of antisites", "of": {"defect": "C and O on each other's sites", "charge": 0}, "method": {"name": "r²SCAN supercell, relaxed in a fixed cell", "program": "dft", "known_error": "It wasn't checked against measurement; in our tests larger cells changed it by up to 0.52 eV, and may change it by more where the two atoms aren't neighbours or leave their sites."}, "notes": ["Two nearby atoms of unlike elements, from among C and O, were exchanged in a supercell of 96 atoms that repeats every 10.6 Å, and all atoms were relaxed in the fixed cell.", "An element's sites are numbered in the order in which the structure lists them."], "values": {"energy_to_exchange_two_nearby_atoms_eV": -0.12}, "structure": {"cell": {"a": 6.119, "b": 8.616, "c": 3.04}, "sites": [["Ti", "4g", 0.2623, 0, 0], ["Ti", "4j", 0, 0.2527, 0.5], ["C", "2c", 0.5, 0, 0.5], ["C", "4e", 0.25, 0.25, 0], ["O", "2d", 0, 0, 0.5]], "relaxed_in": "r²SCAN", "starting_structure": "a calculated one from the Alexandria database"}, "ground_state": {"method": "r²SCAN", "program": "dft", "energy_above_hull_meV_per_atom": 6, "magnetic_order": "none"}, "notes_on_the_results": {"notes": ["The cheapest pair is C2–O (3.05 Å), whose exchange takes −0.12 eV. Since that is below zero, the crystal is lower with some atoms exchanged than in this order.", "The mean distance to the atoms that were nearest to each site goes from 2.16 to 2.23 Å with O on C2's site (6 Ti) and from 2.20 to 2.14 Å with C on O's site (6 Ti).", "A learned potential (PET-OMat) gave DFT its first guesses, and found no other low minimum by pushing the atoms around this pair, leaving aside any in which it goes back. Also relaxed: C1–O (3.06 Å), 0.56 eV higher. That comparison is only on the relaxation's coarser k-points. The relaxation kept any symmetry that the pair has, which may be all that stops its atoms from going back."]}, "run_times": {"this_property": ["The learned potential PET-OMat, relaxations of a supercell with an antisite pair (96 atoms, 2 defect positions): 23 s on 16 vCPUs (AMD EPYC).", "r²SCAN relaxation in a fixed cell, 3 runs (96 atoms, 3×3×3 k-mesh, 4 steps): 91 s to 2.0 min each on 16 vCPUs (Intel Xeon), summing to 5.0 min.", "r²SCAN single point, 6 runs: from 9 s (8 atoms, 2,304 k-points) to 11 min (96 atoms, 192 k-points) on 16 vCPUs (Intel Xeon), summing to 24 min.", "r²SCAN single point (8 atoms, 324 k-points): 9 s on 4 vCPUs (Intel Xeon).", "Together these used 7.9 vCPU-hours.", "Its runs, timed or not, include those on the perfect crystal."]}}